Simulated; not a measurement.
{"formula": "La3Ni4", "space_group": "Cmcm", "property": "electric field gradients and quadrupole couplings", "method": {"name": "r²SCAN", "program": "our DFT code", "known_error": "In our tests on 74 crystals, 83 quadrupole couplings of various elements lay typically 10% from the measured ones, and within 25% four times in five, though small ones can be far off."}, "notes": ["The gradients are for atoms at rest. Vzz is the tensor's principal value of largest size. A coupling is the size of eQVzz/h, for the isotope's tabulated quadrupole moment Q (Stone, IAEA, INDC(NDS)-0833, 2021). A site's number counts its element's sites in the structure's order."], "caution": "Some of these results are doubtful; see the notes after them.", "values": {"sites": {"La1": {"Vzz_1e21_V_per_m2": 9.4, "asymmetry": 0.01, "Vzz_axis": "along b (towards a neighbouring Ni)", "isotope": "139La", "quadrupole_coupling_size_MHz": 46.8, "highest_NQR_line_MHz": 10.0}, "La2": {"Vzz_1e21_V_per_m2": 12.7, "asymmetry": 0.03, "Vzz_axis": "at 60° to its shortest bond (to Ni)", "isotope": "139La", "quadrupole_coupling_size_MHz": 63.3, "highest_NQR_line_MHz": 13.6}, "Ni1": {"Vzz_1e21_V_per_m2": 8.68, "asymmetry": 0.54, "isotope": "61Ni", "quadrupole_coupling_size_MHz": 34.0, "highest_NQR_line_MHz": 17.8}, "Ni2": {"Vzz_1e21_V_per_m2": -6.53, "asymmetry": 0.37, "isotope": "61Ni", "quadrupole_coupling_size_MHz": 25.6, "highest_NQR_line_MHz": 13.1}, "Ni3": {"Vzz_1e21_V_per_m2": 6.77, "asymmetry": 0.32, "isotope": "61Ni", "quadrupole_coupling_size_MHz": 26.5, "highest_NQR_line_MHz": 13.5}}}, "structure": {"cell": {"a": 4.351, "b": 9.321, "c": 13.841}, "sites": [["La", "4c", 0, 0.0389, 0.25], ["La", "8f", 0, 0.2553, 0.5981], ["Ni", "4a", 0, 0, 0], ["Ni", "4c", 0, 0.3405, 0.25], ["Ni", "8f", 0, 0.4536, 0.0837]], "relaxed_in": "r²SCAN", "starting_structure": "a calculated one from the Alexandria database"}, "ground_state": {"method": "r²SCAN", "program": "our DFT code", "energy_above_hull_meV_per_atom": 5, "magnetic_order": "none"}, "notes_on_the_results": {"notes": ["The gradient at Ni1, Ni2 and Ni3 is less sure than the known error says. In our repeats of gradients over 0.3 × 10²¹ V/m² that passed our other checks, our DFT code's and VASP's sizes differed by over a quarter at 17 of 48 sites of Ni and 12 of 44 of Ir, against 4% of all others.", "At Ni1, Ni2 and Ni3, a coarser mesh of k-points may change the gradient by up to a quarter, or by 0.04 × 10²¹ V/m² where it is small."]}, "run_times": {"this_property": ["Our DFT code, r²SCAN single point with electric field gradients, 2 runs (14 atoms): 31 s (324 k-points) and 43 s (768 k-points) on 16 vCPUs (AMD EPYC)."]}}